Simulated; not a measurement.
{"material": "amorphous B₄₉C₃₀H₂₁ at 2.395 g/cm³", "family": "covalent amorphous films", "design": {"base": "B", "second": "C", "second_percent": 30, "third": "H", "third_percent": 21, "fourth": null, "fourth_percent": 0, "packing": 97}, "nominal_atomic_percent": {"B": 49.0, "C": 30.0, "H": 21.0}, "method": "One cell of this glass, which learned potentials quenched from the melt and DFT then relaxed. One cell's values scatter about the glass's. Springs hindered gas molecules from forming while it was hot, and where there is Si they also hinder any O from bonding to C or H. The density is an input. So fast a quench leaves far more dangling bonds than a real film has, and the composition may really crystallise or unmix. VASP then calculated the cells in r²SCAN+rVV10 at one k-point, without spin. A cell counts as relaxed if no force is over 0.15 eV/Å. A learned potential proposes how the ions follow a strain or a field, and directions in which it slides are pinned. That can leave one cell's modulus a fifth too high. The moduli are Voigt's averages, an upper bound. Neighbours are counted within 0.4 Å of the sum of their covalent radii but not across four-membered rings, and their means are over the atoms other than hydrogen. The mean bond length averages each kind of bond's median, and leaves out bonds to hydrogen. The formation energy is from the elements' crystals and molecules, whose runs had their own cutoff and k-meshes, with no correction. The electrons' responses are plain r²SCAN's. The spectrum is of independent electrons on a finer mesh, with the empty bands raised by HSE06's shift. The index is at 633 nm, from ε∞ in a finite field, with that spectrum's dispersion. A defect's absorption can pull a cell's index below √ε∞.", "check_against_measurements": {"summary": "Against measurements on deposited films, at their measured densities, this method's mean error, and its root-mean-square error in a change, were: Young's modulus 15% high and 31% (9 cases, and 4 with no value); index 31% high and 76% (10 cases, and 7 with no value); dielectric constant κ 4% low and 23% (13 cases, and 1 with no value). Over amorphous materials of all sorts, they were 1% high and 2% for 50 bond lengths, and 1% high and 13% for 53 coordination numbers. The index did no better than predicting no change. No formation energy or thermal conductivity was compared.", "properties": {"Young's modulus": {"bar": "missed, with an error in a change of 31%, against a bar of 22% and 143% for predicting no change", "least_change_taken_as_resolved": "37%"}, "dielectric constant κ": {"bar": "missed, with an error in a change of 23%, against a bar of 15% and 40% for predicting no change", "least_change_taken_as_resolved": "27%"}, "mean bond length": {"bar": "missed, with an error in a change of 2.7% among films, against a bar of 2% and 22% for predicting no change", "least_change_taken_as_resolved": "4%"}, "mean coordination number": {"bar": "missed, with an error in a change of 13% (15% among films), against a bar of 10% and 69% for predicting no change", "least_change_taken_as_resolved": "17%"}}, "failed": {"refractive index": "an error in a change of 76%, against a bar of 3.5% and 18% for predicting no change"}}, "atoms_in_the_cell": {"B": 57, "C": 35, "H": 25}, "density_g_per_cm3": 2.395, "youngs_modulus_gpa": 327.451, "mean_coordination": 4.913, "mean_bond_length_angstrom": 1.669, "formation_energy_ev_per_atom": 0.285, "pressure_gpa": 13.616, "bulk_modulus_gpa": 205.491, "shear_modulus_gpa": 132.634, "hse06_gap_between_levels_at_gamma_ev": 1.116, "failures": ["It gave no response to a field. Its ε∞ was very uneven or far too large, as a level in the gap can make it, and is left out."], "structure_from_the_learned_potential": {"cubic_cell_side_angstrom": 9.029, "positions_angstrom": {"B": [[0.972, 9.0, 1.261], [8.781, 0.748, 2.209], [0.677, 4.697, 0.974], [2.472, 2.333, 8.692], [7.508, 3.8, 7.523], [7.443, 7.106, 6.624], [8.573, 0.777, 0.475], [0.278, 8.186, 2.578], [6.747, 1.565, 6.913], [5.254, 7.946, 5.253], [5.87, 6.391, 6.163], [3.645, 7.283, 5.148], [0.206, 1.456, 8.074], [1.452, 4.403, 7.626], [0.825, 3.202, 3.138], [5.737, 5.812, 3.23], [8.798, 2.934, 6.793], [2.94, 4.355, 4.463], [8.993, 4.261, 4.277], [8.02, 6.764, 3.337], [3.869, 7.705, 1.568], [8.24, 5.722, 7.335], [6.505, 9.019, 4.988], [2.402, 6.118, 4.938], [4.839, 8.575, 7.591], [5.886, 5.129, 4.837], [5.083, 0.667, 0.018], [0.557, 0.655, 4.593], [1.455, 7.189, 1.57], [0.867, 6.782, 4.51], [4.7, 1.441, 4.773], [3.972, 8.353, 0.055], [5.664, 4.253, 0.893], [5.002, 3.372, 8.527], [7.063, 0.125, 0.13], [5.487, 2.879, 5.985], [7.509, 8.491, 2.609], [8.097, 7.112, 5.014], [5.017, 6.521, 4.593], [2.955, 4.429, 2.523], [5.706, 4.068, 3.492], [1.602, 1.945, 4.061], [3.796, 5.424, 5.582], [0.893, 3.783, 5.98], [6.036, 4.762, 8.208], [4.146, 2.056, 3.307], [2.171, 1.199, 1.689], [6.6, 8.058, 7.784], [0.816, 8.941, 8.611], [2.469, 7.4, 3.828], [2.417, 0.167, 0.253], [2.355, 0.377, 4.447], [4.578, 3.897, 4.997], [2.708, 5.467, 0.35], [7.326, 5.708, 5.658], [5.276, 7.121, 8.443], [8.403, 4.488, 6.037]], "C": [[6.086, 3.146, 7.394], [3.53, 0.665, 5.539], [8.35, 1.517, 6.79], [2.766, 1.28, 3.102], [4.087, 3.662, 3.441], [0.027, 1.771, 3.41], [1.245, 6.429, 5.99], [8.857, 0.385, 5.935], [0.128, 5.701, 3.565], [6.131, 0.517, 7.879], [1.601, 3.77, 1.922], [2.266, 2.627, 1.137], [7.604, 4.963, 8.521], [8.088, 4.711, 0.895], [0.654, 5.328, 6.713], [6.695, 7.493, 0.261], [3.539, 5.66, 1.72], [1.656, 3.45, 4.651], [7.081, 3.668, 1.375], [5.16, 5.875, 7.526], [3.726, 5.611, 7.172], [8.275, 3.041, 3.586], [6.461, 8.371, 1.418], [2.829, 7.019, 2.348], [1.112, 8.284, 3.955], [2.929, 4.647, 8.033], [4.079, 8.461, 6.186], [7.803, 8.439, 5.638], [3.534, 3.248, 8.001], [5.056, 5.5, 1.771], [6.959, 3.201, 2.843], [1.781, 1.101, 8.034], [1.305, 6.111, 0.516], [6.187, 1.55, 5.339], [5.012, 8.729, 1.484]], "H": [[7.244, 2.768, 0.782], [3.21, 6.564, 7.298], [4.788, 0.52, 2.163], [3.592, 2.973, 6.952], [0.755, 6.427, 8.679], [1.512, 7.282, 6.602], [4.936, 3.202, 0.874], [7.513, 6.803, 0.341], [0.612, 8.87, 6.446], [6.876, 6.266, 2.896], [6.933, 0.017, 3.589], [5.557, 6.29, 1.201], [4.721, 1.736, 0.27], [6.6, 2.179, 2.729], [4.868, 1.924, 2.369], [8.862, 2.039, 0.153], [3.088, 0.214, 3.22], [0.758, 5.557, 2.702], [3.339, 2.734, 1.375], [7.92, 5.607, 1.494], [2.118, 0.844, 7.053], [0.506, 8.018, 7.971], [6.888, 2.129, 4.728], [3.204, 1.436, 6.225], [0.804, 3.936, 8.591]]}}, "structure_relaxed_by_dft": {"cubic_cell_side_angstrom": 9.029, "positions_angstrom": {"B": [[1.011, 8.971, 1.303], [8.842, 0.794, 2.185], [0.669, 4.682, 0.952], [2.444, 2.303, 8.66], [7.441, 3.768, 7.407], [7.436, 7.088, 6.64], [8.571, 0.78, 0.5], [0.274, 8.242, 2.677], [6.763, 1.579, 6.939], [5.246, 7.97, 5.328], [5.812, 6.383, 6.191], [3.619, 7.499, 5.143], [0.233, 1.398, 8.093], [1.432, 4.488, 7.707], [0.921, 3.287, 3.107], [5.676, 5.817, 3.271], [8.763, 2.944, 6.64], [2.917, 4.399, 4.427], [9.0, 4.306, 4.239], [8.031, 6.778, 3.386], [3.934, 7.484, 1.506], [8.252, 5.714, 7.307], [6.458, 0.007, 4.983], [2.526, 6.105, 4.934], [4.839, 8.605, 7.636], [5.702, 5.09, 4.886], [5.115, 0.674, 0.096], [0.741, 0.576, 4.726], [1.447, 7.164, 1.566], [0.914, 6.76, 4.529], [4.641, 1.737, 4.894], [3.997, 8.393, 0.122], [5.635, 4.24, 0.871], [4.961, 3.396, 8.475], [7.054, 0.178, 0.151], [5.465, 2.771, 5.965], [7.521, 8.527, 2.603], [8.061, 7.113, 5.052], [4.955, 6.576, 4.582], [2.996, 4.506, 2.443], [5.686, 4.11, 3.45], [1.549, 1.929, 4.047], [3.873, 5.28, 5.613], [0.85, 3.786, 5.884], [6.004, 4.798, 8.268], [4.099, 2.132, 3.328], [2.142, 1.195, 1.745], [6.634, 8.114, 7.766], [0.825, 8.886, 8.647], [2.53, 7.447, 3.819], [2.444, 0.124, 0.236], [2.582, 0.134, 4.388], [4.479, 3.68, 4.857], [2.73, 5.477, 0.33], [7.259, 5.713, 5.65], [5.31, 7.156, 8.468], [8.364, 4.493, 5.958]], "C": [[6.033, 3.149, 7.334], [3.533, 0.762, 5.573], [8.365, 1.515, 6.828], [2.757, 1.284, 3.133], [4.047, 3.737, 3.294], [0.034, 1.938, 3.23], [1.319, 6.386, 5.976], [8.852, 0.38, 5.94], [0.156, 5.73, 3.551], [6.124, 0.562, 7.905], [1.658, 3.802, 1.868], [2.248, 2.579, 1.11], [7.605, 4.901, 8.465], [8.088, 4.654, 0.856], [0.672, 5.276, 6.661], [6.681, 7.488, 0.256], [3.587, 5.728, 1.634], [1.644, 3.476, 4.606], [7.047, 3.62, 1.329], [5.161, 5.89, 7.557], [3.731, 5.583, 7.175], [8.26, 3.074, 3.502], [6.462, 8.424, 1.414], [2.764, 7.047, 2.332], [1.126, 8.254, 4.023], [2.919, 4.639, 8.043], [4.074, 8.548, 6.26], [7.797, 8.469, 5.591], [3.487, 3.212, 7.961], [5.12, 5.539, 1.757], [6.912, 3.223, 2.825], [1.784, 1.017, 8.031], [1.287, 6.098, 0.49], [6.241, 1.53, 5.332], [4.987, 8.587, 1.631]], "H": [[7.22, 2.693, 0.771], [3.217, 6.543, 7.247], [4.767, 0.372, 2.307], [3.546, 2.994, 6.896], [0.739, 6.438, 8.655], [1.546, 7.219, 6.634], [4.815, 3.281, 0.872], [7.491, 6.791, 0.343], [0.572, 8.802, 6.464], [6.854, 6.323, 2.981], [6.91, 0.056, 3.569], [5.677, 6.324, 1.254], [4.835, 1.731, 0.479], [6.546, 2.193, 2.772], [4.877, 1.909, 2.445], [8.919, 2.012, 0.181], [3.21, 0.234, 3.161], [0.79, 5.607, 2.682], [3.337, 2.673, 1.304], [7.883, 5.558, 1.445], [2.136, 0.711, 7.069], [0.493, 7.993, 7.971], [6.993, 2.077, 4.757], [2.983, 1.456, 6.19], [0.781, 3.872, 8.553]]}}, "run_times": ["melt and quenches on learned NEPs in LAMMPS, and an anneal on PET-MAD-S 1.6, 6 runs (117 to 120 atoms): 6,226 to 6,952 s each on 4 vCPUs (AMD EPYC).", "r²SCAN+rVV10 relaxation in VASP, 6 runs (117 to 120 atoms): 652 to 1,940 s each on 16 vCPUs (AMD EPYC, Intel Xeon).", "r²SCAN response to a field in VASP, 4 runs (117 to 120 atoms): 352 to 1,550 s each on 16 vCPUs (AMD EPYC, Intel Xeon).", "r²SCAN+rVV10 force constants in VASP, 3 runs (117 to 120 atoms): 474 to 919 s each on 16 vCPUs (AMD EPYC).", "r²SCAN+rVV10 elastic constants in VASP, 5 runs (117 to 120 atoms): 622 to 1,699 s each on 16 vCPUs (AMD EPYC, Intel Xeon).", "HSE06 levels in VASP, 4 runs (117 to 120 atoms): 48 to 67 s each on 16 vCPUs (AMD EPYC, Intel Xeon).", "r²SCAN optical spectrum in VASP, 4 runs (117 to 120 atoms): 128 to 317 s each on 16 vCPUs (AMD EPYC).", "r²SCAN+rVV10 force constants in VASP, with no result: 532 s on 16 vCPUs (AMD EPYC).", "r²SCAN+rVV10 elastic constants in VASP, with no result: 486 s on 16 vCPUs (AMD EPYC)."]}